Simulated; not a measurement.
{"material": "amorphous Si₈₆Na₁₄ oxide", "family": "silicate glasses and oxynitrides", "design": {"base": "Si", "second": "Na", "second_percent": 14, "third": null, "third_percent": 0, "fourth": null, "fourth_percent": 0, "nitrogen": 0}, "nominal_atomic_percent": {"Na": 5.02, "O": 64.16, "Si": 30.82}, "method": "One cell of this glass, which learned potentials quenched from the melt and DFT then relaxed. One cell's values scatter about the glass's. Springs kept the hot anions from pairing. So fast a quench leaves more disorder than a real glass has, and the composition may really crystallise or unmix. VASP then calculated the cells in r²SCAN+rVV10 at one k-point, without spin. A cell counts as relaxed if no force is over 0.15 eV/Å. A learned potential proposes how the ions follow a strain or a field, and directions in which it slides are pinned. That can leave one cell's modulus a fifth too high. The moduli are Voigt's averages, an upper bound. Neighbours are counted within 1.32 times the cation's usual distance to its three nearest anions, and their means are over the cations. The mean bond length averages each kind of bond's median. The formation energy is from the elements' crystals and molecules, whose runs had their own cutoff and k-meshes, with no correction. The electrons' responses are plain r²SCAN's. The spectrum is of independent electrons on a finer mesh, with the empty bands raised by HSE06's shift. Tauc's line is fitted where α is 30,000 to 200,000 per cm, and no gap is given where it ends well below the cells' lowest transitions. The index is at 633 nm, from ε∞ in a finite field, with that spectrum's dispersion.", "check_against_measurements": {"summary": "Against measurements on dense films and bulk glasses of oxides and oxynitrides, this method's mean error, and its root-mean-square error in a change, were: density 1% low and 5% (45 cases); Young's modulus 18% low and 21% (29 cases); index 1% high and 3% (34 cases); dielectric constant κ 3% low and 37% (76 cases); Tauc gap 13% low and 23% (31 cases, and 1 with no value). Over amorphous materials of all sorts, they were 1% high and 2% for 50 bond lengths, and 1% high and 13% for 53 coordination numbers. No formation energy or thermal conductivity was compared.", "properties": {"density": {"bar": "met", "least_change_taken_as_resolved": "12%"}, "Young's modulus": {"bar": "missed, with an error in a change of 21% (23% among films), against a bar of 11% and 64% for predicting no change", "least_change_taken_as_resolved": "26%"}, "refractive index": {"bar": "missed, with an error in a change of 4.1% among films, against a bar of 3.5% and 19% for predicting no change", "least_change_taken_as_resolved": "7%"}, "dielectric constant κ": {"bar": "missed, with an error in a change of 37% (45% among films), against a bar of 15% and 90% for predicting no change", "least_change_taken_as_resolved": "45%"}, "Tauc gap": {"bar": "missed, with an error in a change of 23%, against a bar of 9% and 39% for predicting no change", "least_change_taken_as_resolved": "26%"}, "mean bond length": {"bar": "missed, with an error in a change of 2.7% among films, against a bar of 2% and 22% for predicting no change", "least_change_taken_as_resolved": "4%"}, "mean coordination number": {"bar": "missed, with an error in a change of 13% (15% among films), against a bar of 10% and 69% for predicting no change", "least_change_taken_as_resolved": "17%"}}}, "atoms_in_the_cell": {"Na": 4, "O": 64, "Si": 31}, "density_g_per_cm3": 2.434, "youngs_modulus_gpa": 68.661, "mean_coordination": 4.343, "mean_bond_length_angstrom": 1.783, "formation_energy_ev_per_atom": -2.907, "static_dielectric_constant": 4.771, "refractive_index": 1.502, "tauc_gap_ev": 7.083, "bulk_modulus_gpa": 40.705, "shear_modulus_gpa": 28.166, "electronic_dielectric_constant": 2.23, "hse06_gap_between_levels_at_gamma_ev": 5.803, "failures": [], "structure_from_the_learned_potential": {"cubic_cell_side_angstrom": 11.093, "positions_angstrom": {"Na": [[10.398, 0.846, 2.605], [4.946, 2.833, 3.256], [3.6, 3.662, 8.199], [6.379, 1.68, 6.525]], "O": [[1.821, 0.119, 9.922], [4.293, 5.002, 2.061], [3.728, 9.511, 3.778], [10.717, 2.407, 11.068], [9.172, 2.746, 3.464], [4.472, 8.551, 6.433], [6.065, 9.646, 3.366], [0.094, 6.958, 7.409], [0.139, 3.868, 4.628], [11.027, 0.952, 5.363], [2.084, 10.766, 1.796], [4.474, 5.919, 6.938], [1.757, 8.892, 0.082], [6.5, 0.029, 1.227], [9.029, 7.38, 6.186], [5.672, 6.151, 0.012], [0.239, 7.48, 4.795], [9.244, 5.009, 7.447], [2.003, 2.627, 5.848], [8.155, 7.099, 0.672], [9.023, 2.796, 8.907], [8.34, 1.346, 10.981], [6.031, 7.637, 2.073], [0.325, 9.324, 9.039], [5.139, 4.864, 4.59], [5.844, 10.039, 8.133], [10.254, 0.509, 9.386], [3.939, 1.527, 9.322], [4.375, 4.002, 10.669], [1.015, 0.567, 7.565], [5.444, 3.555, 6.95], [4.594, 11.092, 5.759], [1.535, 8.259, 2.569], [10.152, 8.856, 0.178], [6.458, 8.659, 10.613], [0.448, 6.883, 10.345], [1.702, 5.151, 6.41], [10.975, 9.878, 3.792], [4.303, 10.14, 10.232], [2.643, 4.732, 4.044], [6.671, 2.329, 4.505], [8.357, 9.415, 1.919], [8.078, 0.416, 3.267], [9.072, 2.867, 6.077], [0.047, 2.949, 7.448], [2.959, 6.124, 0.015], [5.779, 2.031, 10.748], [8.979, 5.133, 4.803], [4.781, 7.792, 8.897], [10.091, 7.617, 2.494], [3.889, 1.689, 1.218], [1.998, 10.53, 5.305], [4.169, 7.137, 3.68], [2.342, 2.687, 10.641], [3.266, 1.081, 3.64], [1.618, 5.176, 8.968], [7.084, 2.474, 1.91], [1.374, 2.184, 1.914], [6.936, 5.78, 6.328], [0.876, 4.585, 0.473], [10.79, 9.462, 6.338], [3.313, 10.454, 7.892], [3.936, 8.756, 1.507], [2.528, 7.332, 7.746]], "Si": [[4.049, 5.551, 3.6], [3.342, 0.031, 9.367], [2.397, 9.174, 1.528], [6.888, 1.483, 0.623], [9.168, 8.196, 1.289], [4.831, 8.519, 2.91], [0.557, 10.933, 8.948], [9.58, 3.427, 7.529], [1.079, 2.965, 0.456], [2.656, 1.145, 2.108], [9.617, 3.653, 4.717], [5.553, 4.912, 6.197], [3.436, 10.82, 4.588], [5.396, 9.161, 9.52], [4.118, 7.367, 7.488], [7.674, 2.016, 3.374], [0.761, 1.794, 6.541], [10.585, 7.842, 6.207], [1.65, 4.125, 5.175], [7.192, 10.36, 2.484], [9.579, 1.799, 10.084], [4.341, 5.351, 0.449], [4.617, 10.049, 7.019], [0.163, 8.279, 3.383], [4.108, 2.379, 10.779], [0.388, 10.465, 5.247], [0.394, 8.489, 10.441], [1.46, 6.141, 7.648], [1.507, 5.678, 10.543], [8.516, 5.835, 6.204], [6.541, 7.392, 0.585]]}}, "structure_relaxed_by_dft": {"cubic_cell_side_angstrom": 11.067, "positions_angstrom": {"Na": [[10.38, 0.846, 2.615], [4.937, 2.834, 3.227], [3.549, 3.649, 8.18], [6.338, 1.658, 6.514]], "O": [[1.801, 0.129, 9.91], [4.292, 4.986, 2.055], [3.733, 9.507, 3.755], [10.688, 2.387, 11.036], [9.146, 2.754, 3.433], [4.475, 8.529, 6.417], [6.081, 9.604, 3.402], [0.074, 6.943, 7.401], [0.137, 3.871, 4.605], [11.005, 0.96, 5.337], [2.094, 10.734, 1.779], [4.444, 5.901, 6.929], [1.788, 8.86, 0.063], [6.48, 0.003, 1.24], [8.989, 7.384, 6.152], [5.668, 6.144, 0.015], [0.255, 7.461, 4.796], [9.218, 5.01, 7.417], [2.007, 2.629, 5.832], [8.162, 7.082, 0.652], [8.993, 2.792, 8.884], [8.31, 1.324, 10.959], [6.054, 7.616, 2.082], [0.333, 9.294, 9.007], [5.126, 4.841, 4.586], [5.831, 10.025, 8.128], [10.211, 0.499, 9.349], [3.91, 1.532, 9.279], [4.383, 3.991, 10.635], [1.016, 0.572, 7.544], [5.408, 3.53, 6.953], [4.584, 0.008, 5.757], [1.557, 8.225, 2.556], [10.158, 8.862, 0.199], [6.453, 8.649, 10.597], [0.435, 6.865, 10.336], [1.692, 5.149, 6.391], [10.963, 9.852, 3.766], [4.291, 10.137, 10.226], [2.635, 4.732, 4.026], [6.651, 2.336, 4.502], [8.36, 9.384, 1.937], [8.071, 0.423, 3.261], [9.051, 2.866, 6.05], [0.046, 2.955, 7.427], [2.953, 6.108, 0.02], [5.757, 1.992, 10.703], [8.941, 5.135, 4.777], [4.76, 7.782, 8.889], [10.088, 7.572, 2.489], [3.881, 1.696, 1.215], [1.998, 10.499, 5.298], [4.18, 7.123, 3.682], [2.334, 2.695, 10.615], [3.256, 1.089, 3.636], [1.612, 5.163, 8.951], [7.037, 2.457, 1.903], [1.362, 2.173, 1.917], [6.902, 5.764, 6.323], [0.862, 4.575, 0.49], [10.749, 9.455, 6.319], [3.292, 10.408, 7.882], [3.962, 8.725, 1.499], [2.509, 7.331, 7.731]], "Si": [[4.046, 5.538, 3.594], [3.32, 0.035, 9.347], [2.419, 9.142, 1.515], [6.857, 1.457, 0.62], [9.171, 8.173, 1.29], [4.846, 8.497, 2.915], [0.547, 10.906, 8.922], [9.55, 3.427, 7.507], [1.066, 2.954, 0.46], [2.65, 1.141, 2.102], [9.59, 3.66, 4.689], [5.526, 4.888, 6.195], [3.432, 10.803, 4.582], [5.38, 9.15, 9.515], [4.099, 7.353, 7.476], [7.652, 2.018, 3.366], [0.761, 1.798, 6.523], [10.55, 7.833, 6.196], [1.646, 4.123, 5.158], [7.191, 10.324, 2.499], [9.542, 1.787, 10.057], [4.338, 5.337, 0.444], [4.606, 10.025, 7.01], [0.185, 8.248, 3.375], [4.095, 2.372, 10.742], [0.388, 10.444, 5.225], [0.409, 8.474, 10.415], [1.445, 6.133, 7.633], [1.497, 5.662, 10.527], [8.48, 5.837, 6.18], [6.547, 7.378, 0.586]]}}, "run_times": ["melt and quench on the learned potential PET-MAD-S 1.6, 3 runs (102 atoms): 3,943 to 4,663 s each on 4 vCPUs (AMD EPYC).", "r²SCAN+rVV10 relaxation in VASP, 6 runs (99 to 102 atoms): 394 to 1,297 s each on 16 vCPUs (AMD EPYC, Intel Xeon).", "r²SCAN response to a field in VASP, 4 runs (99 to 102 atoms): 701 to 1,603 s each on 16 vCPUs (AMD EPYC, Intel Xeon).", "r²SCAN+rVV10 force constants in VASP, 4 runs (99 to 102 atoms): 998 to 1,343 s each on 16 vCPUs (AMD EPYC, Intel Xeon).", "r²SCAN+rVV10 elastic constants in VASP, 6 runs (99 to 102 atoms): 1,619 to 3,071 s each on 16 vCPUs (AMD EPYC, Intel Xeon).", "HSE06 levels in VASP, 4 runs (99 to 102 atoms): 115 to 213 s each on 16 vCPUs (AMD EPYC).", "r²SCAN optical spectrum in VASP, 4 runs (99 to 102 atoms): 531 to 613 s each on 16 vCPUs (AMD EPYC, Intel Xeon).", "melt and quench on the learned potential PET-MAD-S 1.6 (with VASP's single points, to correct its pressure), 3 runs (99 atoms): 6,906 to 7,192 s each on 4 vCPUs (AMD EPYC).", "r²SCAN response to a field in VASP (again, by damped steps, as the Born charges had missed their sum rule) (99 atoms): 1,952 s on 16 vCPUs (Intel Xeon)."]}